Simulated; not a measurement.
{"formula": "Ti10GeBi6", "space_group": "P-31m", "property": "relaxed structure and formation energy", "method": {"name": "r²SCAN", "program": "dft", "known_error": "On compounds other than oxides and halides in our tests, it missed measured formation enthalpies by 0.06 eV per atom and volumes by 1.6% on average. Its competing phases and elements may have used any of our builds. Put on one zero, their energies agreed within 0.13 meV per atom in nine of ten, but about one magnetic run in fifty ended in another state."}, "notes": ["A learned potential took the relaxation's first steps, and DFT finished it. No distortion of lower symmetry was looked for, except any that an order of spins or orbitals brings, so the crystal may be unstable against one.", "The values with spin–orbit coupling rest on a further run, with no atom moved and the spins started along c. All the others leave it out. In our tests on four compounds of Pb, formation energies lay 0.12 eV per atom below measured enthalpies on average without the coupling, and 0.03 below with it.", "The hull is built from a list of measured and predicted phases of these elements, in the same method. Most of those were relaxed by a learned potential and then loosely by DFT, which in a few left the potential's cell as it was.", "In our tests the cohesive energies of 22 transition metals missed by 0.4 eV per atom on average, and a compound carries its elements' errors in proportion.", "Without spin–orbit coupling, which lowers free atoms of Tl, Pb, Bi and Po, the cohesive energy is too high.", "The states at the Fermi level are averaged over about 0.1 eV.", "A label such as Ti1 counts that element's sites, in the structure's order.", "The formation energy is relative to ω-Ti (lower in r²SCAN than its usual form), diamond Ge and rhombohedral Bi.", "Our list of phases has no other structure of this formula, so none was compared."], "caution": "Some of these results are doubtful; see the notes after them.", "values": {"formation_energy_eV_per_atom": -0.265, "energy_above_hull_meV_per_atom": 69, "cohesive_energy_eV_per_atom": 4.05, "band_gap_eV": 0.0, "states_at_fermi_level_per_eV_per_atom": 0.65, "unenhanced_sommerfeld_coefficient_mJ_per_K2_per_mol_of_atoms": 1.54, "density_g_per_cm3": 8.97, "volume_Å3_per_atom": 19.67, "magnetic_order": "ferrimagnetic", "kind_of_order_is_decided_in_this_method": false, "net_moment_μB_per_formula_unit": 0.45, "formation_energy_with_spin_orbit_eV_per_atom": -0.226, "band_gap_with_spin_orbit_eV": 0.0, "states_at_fermi_level_with_spin_orbit_per_eV_per_atom": 0.62, "dimensions_of_bonding": 3, "is_polar": false, "nearest_neighbours_Å": {"Ti–Ge": 2.58, "Ti–Ti": 2.8, "Ti–Bi": 2.83}, "neighbours": {"Ti1": "8 Ti (2 at 2.80 and 6 at 3.49 Å) and 6 Bi at 2.92 Å", "Ti2": "8 Ti (2 at 2.80 and 6 at 3.41 Å) and 6 Bi at 2.93 Å", "Ti3": "1 Ge at 2.58 Å, 5 Bi at 2.83 to 3.10 Å and 6 Ti (2 at 3.36, 2 at 3.41 and 2 at 3.49 Å)", "Ge": "6 Ti at 2.58 Å [octahedron]", "Bi": "9 Ti at 2.83 to 3.10 Å and 2 Bi at 3.35 and 3.38 Å"}, "shortest_distances_of_other_pairs_Å": {"Ge–Bi": 3.51}, "lowest_mixture_of_other_formulas": [{"formula": "Ti5Bi4", "space_group": "I4/m", "share_of_atoms": 0.647, "formation_energy_eV_per_atom": -0.259, "structure_is_from": "Alexandria"}, {"formula": "Ti2Bi", "space_group": "I4/mmm", "share_of_atoms": 0.196, "formation_energy_eV_per_atom": -0.248, "structure_is_from": "the Materials Project"}, {"formula": "Ti5Ge3", "space_group": "P6_3/mcm", "share_of_atoms": 0.157, "formation_energy_eV_per_atom": -0.75, "structure_is_from": "the Materials Project"}], "energy_above_that_mixture_meV_per_atom": 69}, "structure": {"cell": {"a": 8.296, "c": 5.609}, "sites": [["Ti", "2c", "1/3", "2/3", 0], ["Ti", "2d", "1/3", "2/3", 0.5], ["Ti", "6k", 0.2531, 0, 0.2658], ["Ge", "1a", 0, 0, 0], ["Bi", "6k", 0.388, 0, 0.7513]], "relaxed_in": "r²SCAN", "before_relaxation": {"source": "a calculated one from the Alexandria database", "space_group": "P-31m", "cell": {"a": 8.336, "c": 5.643}, "sites": [["Ti", "2c", "1/3", "2/3", 0], ["Ti", "2d", "1/3", "2/3", 0.5], ["Ti", "6k", 0.2532, 0, 0.2661], ["Ge", "1a", 0, 0, 0], ["Bi", "6k", 0.388, 0, 0.7518]]}}, "notes_on_the_results": {"notes": ["The magnetic order is undecided, since the lowest states are too close to rank with confidence. DFT often gives a metal weak moments that the real one lacks, so this one's may not be real."]}, "run_times": {"relaxation_and_ground_state": ["The learned potential PET-MAD, first guess at the structure, which DFT may not use (17 atoms): 15 s on 4 vCPUs (Intel Xeon).", "r²SCAN single point, 2 runs (17 atoms): 28 s (175 k-points, light settings) and 49 s (36 k-points, spin-polarised) on 4 vCPUs (Intel Xeon).", "r²SCAN single point, 22 runs: from 8 s (17 atoms, 200 k-points, spin-polarised, light settings) to 3.3 min (34 atoms, 96 k-points, spin-polarised, light settings) on 16 vCPUs, summing to 25 min.", "r²SCAN relaxation (17 atoms, 175 k-points, spin-polarised, 5 steps): 70 s on 16 vCPUs (Intel Xeon).", "r²SCAN single point with band energies (17 atoms, 324 k-points, bands at 95 k-points, spin-polarised): 2.0 min on 16 vCPUs (Intel Xeon).", "r²SCAN single point with density of states (17 atoms, 80 k-points, 640-point k-mesh for the density of states, spin-polarised): 44 s on 16 vCPUs (Intel Xeon).", "r²SCAN+SOC single point with density of states (17 atoms, 80 k-points, 640-point k-mesh for the density of states): 2.9 min on 16 vCPUs (Intel Xeon).", "Together these used 8.6 vCPU-hours."]}}